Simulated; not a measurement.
{"formula": "GaAl2N3", "space_group": "Cm", "property": "infrared spectrum", "method": {"name": "r²SCAN, from the harmonic vibrations at Γ and the Born charges", "program": "dft", "known_error": "In our tests of r²SCAN on 200 measured infrared and Raman lines of 41 crystals, half of the frequencies were within 1.6% and nine in ten within 7%, soft ones worst, but no intensity was compared with a measurement."}, "notes": ["By symmetry, the optical modes are 22A′ + 11A″, seen in both Raman and infrared spectra.", "The lines are at their harmonic, transverse frequencies. Stability away from Γ wasn't calculated. Only some are described one by one, mostly the strongest. Intensities are areas, averaged over directions and for a mole of the formula as it's written. A relative one has the largest as 100. Brackets give the direction of the field that is absorbed. Only the main shares of the kinetic energy are given. A line with no motion named may still stretch bonds.", "The remaining notes are on the crystal's structure and ground state.", "The gap in r²SCAN is typically 20 to 30% too narrow, by our tests."], "structure": {"cell": {"a": 11.475, "b": 3.131, "c": 7.413, "beta": 104.81}, "sites": [["Ga", "2a", 0, 0, 0], ["Ga", "2a", 0.3325, 0, 0.6641], ["Al", "2a", 0.0556, 0, 0.6086], ["Al", "2a", 0.3866, 0, 0.2773], ["Al", "2a", 0.6655, 0, 0.3324], ["Al", "2a", 0.7208, 0, 0.945], ["N", "2a", 0.1282, 0, 0.8691], ["N", "2a", 0.1784, 0, 0.4784], ["N", "2a", 0.4621, 0, 0.5367], ["N", "2a", 0.5144, 0, 0.1574], ["N", "2a", 0.7913, 0, 0.2067], ["N", "2a", 0.8451, 0, 0.8202]], "relaxed_in": "r²SCAN", "starting_structure": "a calculated one from the Materials Project"}, "values": {"infrared_active_lines": 33, "strongest_line_cm-1": 605, "its_intensity_km_per_mol": 1695, "total_intensity_km_per_mol": 6012, "highest_polar_longitudinal_frequency_cm-1": 871, "lines": [{"frequency_cm-1": 164, "symmetry": "A″ (∥ b)", "relative_intensity": 0, "raman_active": true, "kinetic_energy": "Ga 87%"}, {"frequency_cm-1": 584, "symmetry": "A″ (∥ b)", "relative_intensity": 32, "raman_active": true, "kinetic_energy": "N 88%", "motion": "stretches Ga–N"}, {"frequency_cm-1": 605, "symmetry": "A′ (⊥ b)", "relative_intensity": 100, "raman_active": true, "kinetic_energy": "N 60%, Al 39%", "motion": "stretches Al–N and Ga–N"}, {"frequency_cm-1": 609, "symmetry": "A′ (⊥ b)", "relative_intensity": 18, "raman_active": true, "kinetic_energy": "N 79%, Al 18%", "motion": "stretches Ga–N"}, {"frequency_cm-1": 611, "symmetry": "A′ (⊥ b)", "relative_intensity": 22, "raman_active": true, "kinetic_energy": "N 83%", "motion": "stretches Ga–N"}, {"frequency_cm-1": 643, "symmetry": "A″ (∥ b)", "relative_intensity": 26, "raman_active": true, "kinetic_energy": "N 73%, Al 26%", "motion": "stretches Al–N"}, {"frequency_cm-1": 655, "symmetry": "A′ (⊥ b)", "relative_intensity": 65, "raman_active": true, "kinetic_energy": "N 68%, Al 32%", "motion": "stretches Al–N"}, {"frequency_cm-1": 659, "symmetry": "A″ (∥ b)", "relative_intensity": 21, "raman_active": true, "kinetic_energy": "N 71%, Al 29%", "motion": "stretches Al–N"}, {"frequency_cm-1": 679, "symmetry": "A″ (∥ b)", "relative_intensity": 29, "raman_active": true, "kinetic_energy": "N 72%, Al 28%", "motion": "stretches Al–N"}, {"frequency_cm-1": 792, "symmetry": "A′ (⊥ b)", "relative_intensity": 2, "raman_active": true, "kinetic_energy": "N 75%, Al 24%", "motion": "stretches Al–N"}], "all_absorbing_lines_cm-1": [164, 176, 186, 197, 219, 243, 254, 280, 295, 311, 389, 438, 450, 453, 505, 584, 602, 605, 609, 611, 643, 650, 655, 659, 662, 668, 679, 679, 724, 726, 743, 776, 792], "their_relative_intensities": [0, 0, 0, 0, 0, 0, 0, 0, 0, 0, 0, 1, 6, 0, 4, 32, 1, 100, 18, 22, 26, 14, 65, 21, 4, 1, 4, 29, 0, 1, 3, 0, 2]}, "ground_state": {"method": "r²SCAN", "program": "dft", "energy_above_hull_meV_per_atom": 6, "magnetic_order": "none"}, "notes_on_the_results": {"notes": ["The Born charges, as means over directions and each element's atoms, are 2.59 for Ga, 2.61 for Al and −2.60 for N."]}, "run_times": {"this_property": ["r²SCAN DFPT Γ-point phonons, permittivity and Born charges with their ground state (12 atoms, 81 k-points, 160-point k-mesh for the field's response in a reduced basis): 2.9 min on 16 vCPUs (AMD EPYC)."]}}